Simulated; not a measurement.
{"formula": "Y2CuInTe4", "space_group": "Cmcm", "property": "refractive index and optical absorption", "method": {"name": "r²SCAN+rVV10 by independent particles, moved to HSE06's gap, without excitons, local fields, phonons or spin–orbit coupling", "program": "dft", "known_error": "In our tests on 54 crystals with direct gaps over 1.2 eV, it missed the refractive index measured below the gap by 3% on average, while Abbe numbers were about a quarter too high, and absorption near the edge was often only half the measured."}, "notes": ["If p, d or f levels of Te form a band edge, spin–orbit coupling mixes them, which can brighten a weak or forbidden transition, though not one that parity forbids, and can shrink the spread between polarisations.", "The onsets share the error of HSE06's gap. In our tests on 80 compounds of Cu or Ag, HSE06 missed the measured gap by 0.35 eV on average, and was usually too narrow.", "The remaining notes are on the crystal's structure and ground state.", "r²SCAN+rVV10 puts Cu's and Ag's filled d levels too high, so such a compound's gap is typically 0.6 to 1.1 eV too narrow, and can close."], "caution": "Some of these results are doubtful; see the notes after them.", "structure": {"cell": {"a": 4.31, "b": 14.752, "c": 15.129}, "sites": [["Y", "8f", 0, 0.3644, 0.0661], ["Cu", "4c", 0, 0.843, 0.25], ["In", "4c", 0, 0.1135, 0.25], ["Te", "4a", 0, 0, 0], ["Te", "4c", 0, 0.4439, 0.25], ["Te", "8f", 0, 0.2721, 0.6176]], "relaxed_in": "r²SCAN+rVV10", "starting_structure": "a calculated one from the Alexandria database"}, "values": {"refractive_index_at_long_wavelengths": 3.26, "electronic_permittivity": 10.6, "refractive_index_at_589_nm": 3.96, "refractive_index_at_589_nm_by_polarisation": {"along a": 4.09, "along b": 3.87, "along c": 3.91}, "birefringence_at_long_wavelengths": 0.067, "birefringence_at_589_nm": 0.225, "abbe_number": null, "onset_of_direct_absorption_at_1_per_μm_eV": 1.21, "onset_above_band_gap_eV": 0.45, "onset_of_direct_absorption_at_10_per_μm_eV": 2.33, "direct_absorption_at_589_nm_per_μm": 3.9, "efficiency_of_an_ideal_solar_cell_0.5_μm_thick_by_direct_absorption_percent": 16.6}, "ground_state": {"method": "r²SCAN+rVV10", "program": "dft", "energy_above_hull_meV_per_atom": 62, "magnetic_order": "none"}, "notes_on_the_results": {"notes": ["Every transition is moved up by 0.30 eV, which makes the least direct gap 1.20 eV, as in HSE06. The band gap in HSE06 is 0.77 eV, and without phonons nothing is absorbed between the two.", "The transition across r²SCAN+rVV10's least direct gap, at Γ, is weak: its Kane energy 2|p|²/m is 0.19 eV, as a mean over polarisations (0.00 along a, 0.12 along b and 0.45 along c). That is summed over the 2 transitions within about 0.03 eV of the lowest. The first transition at that point whose mean Kane energy is 1 eV or more lies 0.95 eV higher.", "Some polarisation reaches 1 per μm at 1.20 eV, and at 1.58 eV all of them do, a spread of 0.38 eV. By axis, it is first reached at 1.58 eV along a, 1.20 eV along b and 1.21 eV along c.", "Up to 8 eV, the mean ε₂, smoothed by 0.1 eV, has peaks of 1.5 at 1.4 eV and 17 at 3.1 eV.", "Light of 589 nm lies above the direct gap, so the index there is the real part of a complex one, which we haven't tested and which can change fast with the wavelength. The mean index rises by 0.8034 from 656 to 486 nm, for an Abbe number of 3.7, which doesn't count, since the crystal absorbs at or near those wavelengths.", "Sunlight (AM1.5G) offers 56.6 mA/cm² above the band gap of 0.77 eV, of which a film 500 nm thick on a mirror, with no reflection at its front, absorbs 37.9 by direct transitions. With only the radiative loss of a perfect absorber with that gap, a film's efficiency would be 16.6%. With so indirect a gap a real film also absorbs with a phonon's help, as silicon does, and could be far more efficient.", "Spin–orbit coupling, which is left out, narrows the least direct gap by 0.08 eV, and may move the onsets by as much."]}, "run_times": {"this_property": ["HSE06 single point with band energies (16 atoms, 40 k-points, bands at 3 k-points): 31 s on 32 vCPUs (Intel Xeon).", "HSE06 single point (16 atoms, 40 k-points): 26 s on 32 vCPUs (Intel Xeon).", "r²SCAN+rVV10 single point with independent-particle optics (16 atoms, 80 k-points, 40-point k-mesh for the optics, 223 bands, k·p interpolation between the k-points): 55 s on 16 vCPUs (AMD EPYC).", "r²SCAN+rVV10 single point with independent-particle optics (16 atoms, 80 k-points, 1 k-point for the optics, 46 empty bands): 33 s on 16 vCPUs (AMD EPYC).", "Together these used 54 vCPU-minutes."]}}